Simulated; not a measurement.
{"film": "amorphous InGaZnO₄", "defect": "an oxygen vacancy", "method": "Plane-wave PAW DFT in VASP 6.6.1, with the potentials In_d, Ga_d_GW, Zn, O and H, at 450 eV, in a periodic amorphous cell of about 72 metal atoms, made self-consistent at the one k-point (¼, ¼, ¼). Each run begins with a rough one in PBEsol, which in a charged cell gives a BRMIX warning, as it starts from neutral atoms. Every run is a single point at a structure that r²SCAN relaxed in our DFT code, in a cell that a learned potential had quenched. A defect's structure is a minimum from a search about one site. It needn't be the lowest there, nor its charge the stable one. The cell has one defect for about 100 O, and a uniform background cancels any charge. Its O are matched to the perfect film's by the least movement, which also names any vacant site, and a distance from the defect is from the nearest of that site and its H. The O K edge is the absorption of X-rays by one O's 1s electron, in the dipole approximation, as the mean of three polarisations. The cell is made self-consistent, without spin, with a whole 1s electron or half of one taken from that O and from the cell, in the meta-GGA r²SCAN or LAK. With that density held, the empty levels are found at four special k-points. A line's energy is its level, plus the cost in total energy of the whole hole in the same functional, plus one constant for each method, which puts crystalline ZnO's highest peak at 537.6 eV, the median of seven published spectra, which span 1.1 eV. Lines are Gaussians, 1 eV wide at half height, and there are no vibrations or excitations of a second electron. Everything is for 528 to 548 eV. The edge is where the cross-section first reaches 0.25 Mb, the mean energy is weighted by it, and a peak is a maximum that stands out by 3% of the highest. An initial-state shift is the depth of r²SCAN's 1s level with no hole, less the mean in the perfect cell. For that, the levels of the half of the atoms that lie furthest from the defect are aligned with the perfect cell's. The O is the hydroxyl's, or at a vacancy the one within 4 Å whose level the vacancy changes most, up or down. It's compared with the O at the same site of the perfect film. A film's spectrum would be the mean over all its O. In, Ga and Zn count as bonded to O within 2.65, 2.35 and 2.5 Å, and to H within 2.45, 2.2 and 2.25, and H to O within 1.3.", "film's_making": "The film is modelled by 8 cubic, periodic and stoichiometric cells of 168 atoms, with no surface and no hydrogen of their own. A learned potential cooled each from a melt, at 10 K/ps from 1,900 to 700 K, at no pressure. r²SCAN relaxed the cells to zero pressure, though a cube keeps a shear stress of about 1 GPa, and aged them: it put a vacancy (neutral, and +2) or a proton at each O, or a hydride beside each metal atom, relaxed, undid that and relaxed again, and kept any form that was over 0.04 eV lower with no O–O or metal–metal bond. A wider search can still find lower ones. A sputtered or ALD film isn't made so, and its structure may differ.", "known_errors": "At three sites in r²SCAN with a whole hole, a 3×3×3 mesh in place of the four k-points changed the cross-section by 1% on average, and moved the edge and peaks by at most 0.1 eV, though a faint peak can come or go. No larger cell was tried, and no second code has repeated a spectrum.", "lab_check": "Six measured peaks of crystalline β-Ga₂O₃, In₂O₃ and Mg(OH)₂ were compared with our nearest ones. On the scale that we had fixed beforehand, from the highest peaks of ZnO and MgO, r²SCAN's with a whole hole were 1.0 eV off on average, or 30% of the peaks' spacing, which misses our bar of 15%. That matched different peaks of MgO, so after seeing the spectra we set the scale here on ZnO alone. On it the miss is 0.5 eV (15%) with a whole hole in either functional, which is no fresh test. Half a hole does as well on the oxides, but gives no separate first peak in the hydroxide. The heights weren't checked, and we found no measured spectrum of a film like these or of a defect.", "series": "O K edges: oxygen vacancies in amorphous InGaZnO₄", "cell": {"name": "cell 4, site 92", "atoms_with_no_defect": "In24 Ga24 Zn24 O96", "side_Å": 12.96, "film's_density_g/cm³": 5.84}, "charge": "0", "metals_about_the_vacant_site_in_the_perfect_film": "In3Zn", "atoms_within_4_Å_of_the_defect_or_described_below,_by_their_numbers_in_this_cell,_xyz_in_Å": "the vacant site: 0.00 0.00 0.00; Zn 64: -1.15 0.55 0.90; In 16: 1.52 0.57 -0.11; In 23: -1.24 -0.55 -1.84; In 10: 0.26 -2.16 1.17; O 144: 1.76 -1.80 -0.25; O 166: -2.56 0.62 -0.58; O 152: -1.50 -1.20 2.00; O 146: -1.48 -2.35 -0.34; O 130: 2.26 0.41 -2.30; O 87: 2.08 2.49 -0.59; O 153: 0.05 -1.97 -2.76; O 114: -2.03 1.59 2.26; O 125: 1.36 -1.41 2.83; O 104: -0.85 0.87 -3.23; Ga 35: 1.33 -2.82 -1.78; O 148: 3.33 0.58 1.33; Ga 40: -2.87 -2.24 1.17", "O": "atom 146", "is": "the most changed O within 4 Å", "neighbours_(and_how_many_O_each_metal_has)": "Ga at 1.89 Å (4 O), Ga at 2.05 Å (5 O), In at 2.32 Å (5 O), In at 2.35 Å (5 O)", "from_the_defect_Å": 2.8, "in_the_perfect_film": "Ga at 1.87 Å (4 O), Ga at 2.02 Å (5 O), In at 2.27 Å (6 O), In at 2.45 Å (6 O)", "moved_from_there_Å": 0.11, "initial-state_shift_in_r²SCAN_eV": 0.44, "of_which_the_change_from_the_perfect_film_eV": 0.3, "absorption_in_the_perfect_film": {"cross-section_in_Mb_at_every_0.5_eV_from_528_eV": {"r²SCAN, whole hole": "0.00 0.00 0.00 0.00 0.00 0.00 0.01 0.06 0.17 0.32 0.50 0.78 1.08 1.22 1.18 0.99 0.82 0.73 0.71 0.76 0.75 0.72 0.70 0.70 0.66 0.59 0.52 0.43 0.37 0.35 0.33 0.33 0.33 0.33 0.34 0.34 0.35 0.36 0.36 0.34 0.37", "r²SCAN, half a hole": "0.00 0.00 0.00 0.00 0.00 0.01 0.05 0.12 0.21 0.29 0.44 0.67 0.91 1.15 1.20 1.03 0.94 0.90 0.90 0.92 0.94 0.96 0.97 0.90 0.80 0.76 0.69 0.59 0.52 0.46 0.43 0.41 0.40 0.40 0.39 0.40 0.42 0.43 0.40 0.40 0.43", "LAK, whole hole": "0.00 0.00 0.00 0.00 0.00 0.00 0.01 0.06 0.17 0.31 0.47 0.74 1.03 1.20 1.20 1.00 0.79 0.67 0.66 0.72 0.73 0.70 0.68 0.66 0.62 0.57 0.51 0.44 0.38 0.35 0.33 0.33 0.34 0.34 0.33 0.32 0.34 0.36 0.35 0.34 0.36"}, "peaks_in_eV_(and_Mb)": {"r²SCAN, whole hole": "534.6 (1.23), 537.7 (0.76)", "r²SCAN, half a hole": "534.8 (1.23), 538.9 (0.97)", "LAK, whole hole": "534.7 (1.23), 537.8 (0.73)"}, "edge_eV": {"r²SCAN, whole hole": 532.29, "r²SCAN, half a hole": 532.29, "LAK, whole hole": 532.31}, "mean_energy_eV": {"r²SCAN, whole hole": 538.54, "r²SCAN, half a hole": 538.87, "LAK, whole hole": 538.57}}, "absorption_with_the_defect": {"cross-section_in_Mb_at_every_0.5_eV_from_528_eV": {"r²SCAN, whole hole": "0.00 0.00 0.00 0.00 0.00 0.00 0.03 0.16 0.36 0.50 0.64 0.72 0.80 1.03 1.30 1.18 0.87 0.66 0.60 0.66 0.67 0.62 0.64 0.65 0.61 0.55 0.47 0.41 0.36 0.34 0.34 0.35 0.36 0.37 0.37 0.35 0.34 0.35 0.36 0.37 0.39", "r²SCAN, half a hole": "0.00 0.00 0.00 0.00 0.00 0.02 0.11 0.30 0.42 0.49 0.54 0.58 0.68 1.04 1.35 1.24 1.02 0.86 0.85 0.86 0.82 0.84 0.86 0.84 0.77 0.69 0.61 0.51 0.45 0.44 0.45 0.43 0.42 0.43 0.41 0.40 0.40 0.41 0.41 0.42 0.47", "LAK, whole hole": "0.00 0.00 0.00 0.00 0.00 0.00 0.03 0.17 0.35 0.49 0.62 0.69 0.76 1.01 1.28 1.16 0.83 0.62 0.58 0.64 0.65 0.62 0.62 0.61 0.58 0.53 0.46 0.41 0.35 0.34 0.34 0.35 0.37 0.38 0.36 0.33 0.33 0.35 0.36 0.36 0.39"}, "peaks_in_eV_(and_Mb)": {"r²SCAN, whole hole": "535.1 (1.31), 537.8 (0.68)", "r²SCAN, half a hole": "535.1 (1.35), 538.9 (0.86)", "LAK, whole hole": "535.1 (1.29), 537.8 (0.65)"}, "edge_eV": {"r²SCAN, whole hole": 531.72, "r²SCAN, half a hole": 531.37, "LAK, whole hole": 531.71}, "mean_energy_eV": {"r²SCAN, whole hole": 538.45, "r²SCAN, half a hole": 538.66, "LAK, whole hole": 538.47}}, "change_from_the_perfect_film_eV": {"edge": {"r²SCAN, whole hole": -0.56, "r²SCAN, half a hole": -0.92, "LAK, whole hole": -0.6}, "mean energy": {"r²SCAN, whole hole": -0.1, "r²SCAN, half a hole": -0.21, "LAK, whole hole": -0.09}}, "run_times": ["r²SCAN ground state, with core levels and field gradients, in VASP, 2 runs (167 to 168 atoms): 596 to 1,881 s each on 16 vCPUs (Intel Xeon).", "r²SCAN single point with a core hole, and its absorption at that density, in VASP, 2 runs (167 to 168 atoms): 2,705 to 2,785 s each on 16 vCPUs (AMD EPYC).", "r²SCAN single point with half a core hole, and its absorption at that density, in VASP, 2 runs (167 to 168 atoms): 1,673 to 2,221 s each on 16 vCPUs (Intel Xeon).", "LAK single point with a core hole, and its absorption at that density, in VASP, 2 runs (167 to 168 atoms): 2,232 to 2,786 s each on 16 vCPUs (AMD EPYC).", "LAK ground state, with core levels and field gradients, in VASP, 2 runs (167 to 168 atoms): 903 to 911 s each on 16 vCPUs (AMD EPYC)."]}